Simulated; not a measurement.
{"formula": "Y3Ga5O12", "space_group": "Ia-3d", "property": "relaxed structure and ground state", "method": {"name": "vdW-DF3-opt2", "program": "VASP 6.6.1", "in_general": "The crystal is relaxed with density functional theory in VASP, a plane-wave PAW code, using vdW-DF3-opt2, a nonlocal van der Waals functional, with spin. DFT starts from a learned potential's guess (PET-MAD or PET-OMat) where that lies near the starting structure, and from the starting structure too where the guess goes far. A few collinear magnetic orders are tried wherever a moment survives, and the relaxation keeps the starting symmetry unless such an order lowers it. All this is at 0 K, for perfectly ordered crystals, without zero-point energy, spin–orbit coupling or a Hubbard U. VASP gives the energies, forces and stresses, and our own optimiser moves the atoms and the cell, with the stress corrected for the finite cutoff."}, "values": {"volume_Å3_per_atom": 11.71, "density_g_per_cm3": 5.72, "formation_energy_eV_per_atom": -2.74, "band_gap_eV": 3.45, "least_direct_gap_eV": 3.45, "magnetic_order": "none"}, "structure": {"cell": {"a": 12.329}, "sites": [["Y", "24c", 0.125, 0, 0.25], ["Ga", "16a", 0, 0, 0], ["Ga", "24d", 0.375, 0, 0.25], ["O", "96h", 0.027, 0.0565, 0.6502]], "relaxed_in": "vdW-DF3-opt2", "starting_structure": "a measured one from the Crystallography Open Database", "before_relaxation": {"space_group": "Ia-3d", "cell": {"a": 12.273}, "sites": [["Y", "24c", 0.125, 0, 0.25], ["Ga", "16a", 0, 0, 0], ["Ga", "24d", 0.375, 0, 0.25], ["O", "96h", 0.0274, 0.0546, 0.6493]]}}, "measured": ["Measured at an unlisted temperature: a = 12.273 Å (Nakatsuka et al., Acta Crystallographica B, 1995; COD 2101373). The relaxed volume is 1.4% larger. In the measured cell, the relaxed fractional coordinates put every atom within 0.03 Å of its measured place."], "notes_on_the_results": {"notes": ["Relaxed Y₃Ga₅O₁₂: space group Ia-3d, 80 atoms in the primitive cell, 11.71 Å³ per atom, 5.72 g/cm³", "Neighbours: Y has 8 O (4 at 2.35 and 4 at 2.43 Å). Ga1 has 6 O at 2.01 Å [GaO₆ octahedron, angles 84 to 96°]. Ga2 has 4 O at 1.86 Å [GaO₄ tetrahedron, angles 99 to 115°]. O has 2 Ga at 1.86 and 2.01 Å (126° apart) and 2 Y at 2.35 and 2.43 Å. The shortest Y–Ga distance is 3.08 Å, Ga–Ga 3.45 Å and Y–Y 3.77 Å.", "Formation energy: −2.740 eV per atom, from hcp Y (space group P6_3/mmc), α-Ga (space group Cmce) and O₂ molecules.", "Magnetism: no moments survive from a start with parallel spins.", "Band gap (vdW-DF3-opt2): 3.45 eV, direct, at Γ."]}, "run_times": {"this_calculation": ["The learned potential PET-MAD, first guess at the structure, which DFT may not use (80 atoms): 13 s on 4 vCPUs (AMD EPYC).", "VASP, vdW-DF3-opt2 single point, 2 runs (80 atoms): 13 min (3×3×3 k-mesh) and 41 min (2×2×2 k-mesh, spin-polarised, light settings) on 32 vCPUs.", "The learned potential PET-OMat, finite-difference Hessian to precondition DFT's relaxation (80 atoms): 13 s on 4 vCPUs (Intel Xeon).", "VASP, vdW-DF3-opt2 relaxation (80 atoms, 2×2×2 k-mesh, 6 steps): 43 min on 32 vCPUs (AMD EPYC).", "VASP, vdW-DF3-opt2 single point with band energies (80 atoms, 3×3×3 k-mesh, bands at 10 k-points): 56 min on 32 vCPUs (Intel Xeon).", "Together these used 82 vCPU-hours."]}}